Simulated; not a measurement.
{"title": "Diffusion of Bi through hexagonal VN, by N vacancies", "series": ["Bi in conducting nitrides, on a non-metal's site", "Guests in hexagonal VN, on the N site"], "method": "Plane-wave PAW DFT in our DFT code, in a neutral periodic cell of the ideal crystal, of fixed size, at 0 K, with no zero-point energy or spin–orbit coupling. The learned potential PET-OMat-S 1.0 proposed starting structures, and gives none of the values. r²SCAN relaxed them with quicker settings: a 2×2×2 k-mesh, a smearing of 0.2 eV, coarser grids, larger cores for a host's late metals, and plane waves that fade out around 390 eV. r²SCAN's energies are single points at those structures, on a 6×6×6 mesh (interpolated from a coarser one) with that cutoff at 510 eV and a search for lower electronic and magnetic states, and are extrapolated from a smearing of 0.1 eV to none. PBEsol, RPBE and optB86b-vdW gave single points on the coarse mesh, with spin only where r²SCAN has moments and with those structures stretched to each one's own lattice, and take r²SCAN's correction for the mesh.", "search": "The potential found 10 forms and tried 38 paths between them. r²SCAN then made 9 relaxations, screened the saddles that could matter by single points, and made 5 climbing-image elastic bands, from bent starts. No saddle's vibrations were calculated. The search allows one vacancy, within 4.8 Å of the guest, and at most one host atom on a wrong site, so it leaves out clusters of vacancies. This is diffusion through the perfect lattice, while in a real film grain boundaries are often much faster.", "definitions": "The migration barrier is the highest saddle of the lowest path found on which the guest can travel without end, over the defect's lowest form. The pair has to travel as a whole, so the vacancy must also get round the guest, or leave it and come back. A binding energy is positive where the two attract. The activation energies are the highest saddle over the lone guest on its site, with and without the cost of making the vacancy, and hold at low temperature while few guests are paired. But where a vacancy costs less than the binding energy, most guests on these sites are paired in equilibrium, so the one with equilibrium vacancies counts from the pair, and equals the migration barrier. Clusters aren't allowed for. A guest that prefers another sort of site has to pay that difference too. A removed host atom goes to a reservoir at either of two limits. Each is where the host meets that pure element (body-centred cubic V; N₂ gas) or, if that comes first, where the other element's vacancies cost nothing. Each method has its own limits, which are named as in r²SCAN. These are outer bounds, which ignore antisites, the host's other compounds and any that the guest would form. A relaxation volume is by how much the defect would swell the crystal at a fixed shape (which the bulk modulus also assumes), and directions are on the conventional cell's three axes.", "known_errors": "Against measurements, the main method's activation energies with equilibrium vacancies, taken at a pure element's chemical potential or midway between the two and not at these records' narrower limits, were 51% off on average (2.25 eV, and at worst 101% too high, for Mo in MoSi₂) for 10 cases in TiC, ZrC, NbC, NiAl, MoSi₂, TiSi₂, CoSi₂ and TiN, and 9 were too high. That misses our mark for the values. The other functionals erred alike. The cell's size and the search's limits explain a part. The rest, which wasn't tested, is probably that real samples are off stoichiometry, and diffuse by clusters of defects or along boundaries. So diffusion in a real film may be many decades faster. The barrier wasn't checked apart from the other terms. In tests, a final mesh 1.6 times as dense moved 9 barriers by 0.01 eV on average (0.4% of their size, and 0.03 eV at most), and 21 vacancies' formation energies by 0.03 eV on average (1.4% of their size, and 0.13 eV at most). Cells of twice the size moved 14 barriers by 0.09 eV on average (3.0% of their size, and 0.39 eV at most), and 12 vacancies' formation energies by 0.07 eV on average (2.3% of their size, and 0.29 eV at most). VASP in our DFT code's place moved 7 barriers by 0.01 eV on average (0.3% of their size, and 0.02 eV at most), and 4 vacancies' formation energies by 0.01 eV on average (0.3% of their size, and 0.02 eV at most). The search can miss a lower path or form. Of 53 routes that a test searched again, twice as hard and with other potentials, 4 ended with a saddle or a resting form over 0.1 eV lower, and 2 with one that much higher, by up to 23% of the barrier. Binding energies are less sure in proportion. The denser mesh moved 7 of them by 0.03 eV on average (9% of their size, and 0.06 eV at most), and the larger cells moved 10 by 0.04 eV (10%, and 0.14 eV at most).", "doubts": ["Some of these results are doubtful; see the notes after them."], "host": {"name": "hexagonal VN", "structure": "WC type", "space_group": "P-6m2 (187)", "r²SCAN lattice constants, Å": [2.728, 2.728, 2.633], "r²SCAN bulk modulus, GPa": 359, "supercell": "128 sites, at least 10.53 Å from their images", "formation energy, eV per atom": {"r²SCAN": -1.35, "PBEsol": -1.38, "RPBE": -0.97, "optB86b-vdW": -1.37}, "r²SCAN mean Bader charges, e": {"V": 1.49, "N": -1.49}, "r²SCAN chemical potentials, in eV from the pure elements'": {"V-rich": {"V": 0.0, "N": -2.71}, "N-rich": {"V": -2.71, "N": 0.0}}}, "values": {"migration barrier, eV": {"r²SCAN": 4.32, "PBEsol": 4.31, "RPBE": 3.89, "optB86b-vdW": 4.19}, "vacancy's formation energy, eV": {"against pure N": {"r²SCAN": 3.87, "PBEsol": 3.91, "RPBE": 2.97, "optB86b-vdW": 3.9}, "V-rich": {"r²SCAN": 1.16, "PBEsol": 1.15, "RPBE": 1.02, "optB86b-vdW": 1.16}, "N-rich": {"r²SCAN": 3.87, "PBEsol": 3.91, "RPBE": 2.97, "optB86b-vdW": 3.9}}, "activation energy with equilibrium vacancies, eV": {"V-rich": {"r²SCAN": 4.46, "PBEsol": 4.56, "RPBE": 3.98, "optB86b-vdW": 4.42}, "N-rich": {"r²SCAN": 7.17, "PBEsol": 7.32, "RPBE": 5.92, "optB86b-vdW": 7.16}}, "binding energy of the lowest pair, eV": {"r²SCAN": 1.02, "PBEsol": 0.89, "RPBE": 0.94, "optB86b-vdW": 0.92}, "activation energy at a fixed concentration of vacancies, eV": {"r²SCAN": 3.3, "PBEsol": 3.41, "RPBE": 2.95, "optB86b-vdW": 3.26}, "r²SCAN binding energy of a pair 4.72 Å apart, partly with the quicker settings, eV": 0.15, "the path's highest hop that moves the guest": {"in which": "the guest moves 2.08 Å", "its top over the lowest pair, eV": {"r²SCAN": 1.33, "PBEsol": 1.71, "RPBE": 1.53, "optB86b-vdW": 1.55}}, "directions": "That barrier is for travel in all three dimensions.", "agreement": "r²SCAN, PBEsol, RPBE and optB86b-vdW put the migration barrier from 3.89 to 4.32 eV, a spread of 10% of r²SCAN's value."}, "rates": {"about": "Each is log₁₀ of a rate in s⁻¹, as ν exp(−E/kT) with that functional's energy. ν is 13 THz, the frequency in a sine-shaped well of the limiting hop's r²SCAN height, length and mass. That leaves out the entropy and the number of equivalent hops, which can add two or more decades, and an error of 0.1 eV is 0.75 decades at 400 °C.", "one pair's passages over the highest saddle": {"100 °C": {"r²SCAN": -45.3, "PBEsol": -45.0, "RPBE": -39.4, "optB86b-vdW": -43.4}, "400 °C": {"r²SCAN": -19.2, "PBEsol": -19.1, "RPBE": -16.0, "optB86b-vdW": -18.2}, "800 °C": {"r²SCAN": -7.2, "PBEsol": -7.1, "RPBE": -5.1, "optB86b-vdW": -6.5}}}, "the lowest form, in r²SCAN": {"form": "The guest is on a site of N, 0.28 Å from its centre. Empty site: N (2.4 Å from the guest).", "guest's nearest atoms' distances, Å": {"V": [2.35, 2.35, 2.35, 2.42, 2.42, 2.42], "N": [2.82, 2.82, 2.82, 2.82, 2.82, 2.82, 2.93]}, "guest's Bader charge, e": -0.46, "guest's Bader volume, Å³": 18.8, "guest's moment, μB": 0.0, "relaxation volume, Å³": 24.1, "atoms around the guest (x y z from it, Å)": "V 0.00 -2.04 1.16; V 1.77 1.02 1.16; V -1.77 1.02 1.16; V 1.51 0.87 -1.68; V 0.00 -1.74 -1.68; V -1.51 0.87 -1.68; N 1.39 -2.44 -0.29; N 2.80 0.02 -0.29; N -1.39 -2.44 -0.29; N 1.41 2.42 -0.29; N -2.80 0.02 -0.29; N -1.42 2.42 -0.29; N 0.00 0.00 -2.93; V 2.75 -1.59 1.05; V -2.75 -1.59 1.05; V 0.00 3.17 1.05"}, "the highest saddle, in r²SCAN": {"on a hop in which": "an atom of N moves 2.66 Å", "guest's nearest atoms' distances, Å": {"V": [2.29, 2.4, 2.42, 2.43, 2.52, 2.55], "N": [2.52, 2.62, 2.78, 2.86, 2.92]}, "guest's Bader charge, e": -0.38, "guest's Bader volume, Å³": 18.7, "guest's moment, μB": 0.01, "relaxation volume, Å³": 28.8, "atoms around the guest (x y z from it, Å)": "V 1.11 0.79 1.85; V -0.52 -2.00 -1.23; V 1.47 0.43 -1.87; V -2.01 0.64 -1.20; V -0.48 -1.89 1.60; N 0.95 2.30 0.39; V -1.90 0.64 1.58; N -0.50 -0.25 -2.56; N 0.85 -2.64 0.26; N -1.85 2.17 0.22; N -0.47 -0.18 2.88; V -0.46 2.94 -1.09; N -1.85 -2.57 0.21; N 2.89 -0.57 -1.25; V 2.15 -2.12 -1.09; N -3.20 -0.18 0.22; V 2.24 -1.78 1.59; V -0.47 2.99 1.56; N 0.88 2.20 -2.46"}, "path": {"about": "Energies here are r²SCAN's with the quicker settings, over form A, which is the lowest with the final ones. These hops can be repeated without end, and each round advances the guest by 2.63 Å along [0 0 1] on average.", "forms": {"A": {"energy, eV": 0.0, "form": "The guest is on a site of N, 0.28 Å from its centre. Empty site: N (2.4 Å from the guest)."}, "B": {"energy, eV": 0.73, "form": "The guest is on a site of N, 0.4 Å from its centre. Empty or shared sites: V (1.7 Å from the guest), N (3.5 Å from the guest). An atom of V (2.4 Å from the guest) lies off the sites, 1.99 Å from an atom of N."}, "C": {"energy, eV": 0.63, "form": "The guest is on a site of N, 0.13 Å from its centre. Empty site: N (2.6 Å from the guest)."}}, "hops": [{"from": "A", "to": "B", "in which": "an atom of N moves 2.78 Å", "top, eV": 2.55}, {"from": "B", "to": "C", "in which": "an atom of N moves 2.66 Å", "top, eV": 4.31}, {"from": "C", "to": "B", "in which": "an atom of N moves 2.66 Å", "top, eV": 4.31}, {"from": "B", "to": "A", "in which": "an atom of N moves 2.78 Å", "top, eV": 2.55}, {"from": "A", "to": "A", "in which": "the guest moves 2.08 Å", "top, eV": 1.42}]}, "notes_on_the_results": {"doubts": ["The final run for another saddle fell 0.15 eV into another electronic or magnetic state, and the atoms weren't relaxed again.", "A host atom's hop limits the path, and atoms can take wrong sites well under its top. Cycles with two host atoms on wrong sites weren't tried, so the barrier is an upper bound."]}, "run_times": ["r²SCAN relaxation of the perfect supercell, in our DFT code (128 atoms): 50 s on 16 vCPUs (AMD EPYC).", "r²SCAN single points at the full cutoff, on the fine mesh with a search for lower electronic states, and on the coarse mesh, in our DFT code, 2 runs (127 to 128 atoms): 336 to 379 s each on 32 vCPUs (AMD EPYC).", "single points in PBEsol, RPBE, optB86b-vdW, in our DFT code, 2 runs (127 to 128 atoms): 97 to 106 s each on 8 vCPUs (AMD EPYC).", "relaxations of a reference crystal or molecule in each functional, in our DFT code, 8 runs (1 to 6 atoms): 8 to 62 s each on 8 vCPUs (AMD EPYC).", "a search for forms and paths with the learned potential PET-OMat-S 1.0, which only proposes structures (127 atoms): 650 s on 8 vCPUs (AMD EPYC).", "a stretch of the search for the lowest path, which is many r²SCAN relaxations and elastic bands, in our DFT code (127 atoms): 92 s on one H100.", "r²SCAN single points at the full cutoff, on the fine mesh with a search for lower electronic states, and on the coarse mesh, in our DFT code, 4 runs (127 to 128 atoms): 34 to 106 s each on one H100.", "single points in PBEsol, RPBE, optB86b-vdW, in our DFT code, 2 runs (127 to 128 atoms): 10 to 75 s each on one H100.", "a search for single sites' forms with the learned potential PET-OMat-S 1.0, which only proposes structures, 2 runs (127 to 128 atoms): 70 to 530 s each on 4 vCPUs (AMD EPYC).", "r²SCAN relaxations of one site, in our DFT code, 2 runs (127 to 128 atoms): 49 to 95 s each on 8 vCPUs (AMD EPYC, AMD EPYC 9755)."]}